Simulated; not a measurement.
{"formula": "C13H9NO3", "space_group": "P-1", "property": "effective masses", "method": {"name": "r²SCAN+rVV10 without spin–orbit coupling or phonons, as the bare bands' conductivity masses, averaged over each edge's carriers at 300 K", "program": "The DFT code and BoltzTraP2 26.3.1"}, "notes": ["A carrier's mass is the harmonic mean over directions.", "The distance to the next band is the least at one k-point, among the states within 0.1 eV of the edge.", "A density-of-states mass gives the effective density of states at 300 K, and can lie under the conductivity mass where a band isn't parabolic.", "Values are capped at 50 mₑ. A heavier mass is only rough, and the interpolation's noise can make it far too light.", "Coordinates of k are in the reciprocal axes of the conventional cell.", "The remaining notes are on the crystal's structure and ground state.", "In a crystal of molecules, the gap in r²SCAN+rVV10 was typically 35 to 45% narrower than by G₀W₀ in our tests."], "structure": {"cell": {"a": 6.222, "b": 6.802, "c": 12.019, "alpha": 89.56, "beta": 88.01, "gamma": 79.16}, "sites": [["C", "2i", 0.0381, 0.3199, 0.2193], ["C", "2i", 0.0282, 0.2302, 0.5827], ["C", "2i", 0.0426, 0.7909, 0.3062], ["C", "2i", 0.1061, 0.134, 0.7741], ["C", "2i", 0.1133, 0.6827, 0.6091], ["C", "2i", 0.1352, 0.7003, 0.4982], ["C", "2i", 0.2539, 0.1827, 0.5558], ["C", "2i", 0.291, 0.5563, 0.8927], ["C", "2i", 0.2907, 0.611, 0.6849], ["C", "2i", 0.2878, 0.8788, 0.0166], ["C", "2i", 0.2906, 0.7305, 0.9623], ["C", "2i", 0.3278, 0.0796, 0.7453], ["C", "2i", 0.4005, 0.1072, 0.6365], ["H", "2i", 0.0492, 0.1174, 0.8593], ["H", "2i", 0.2154, 0.7462, 0.2838], ["H", "2i", 0.211, 0.4467, 0.9366], ["H", "2i", 0.3029, 0.6541, 0.4668], ["H", "2i", 0.3134, 0.2094, 0.4725], ["H", "2i", 0.2807, 1.0142, 0.0625], ["H", "2i", 0.4432, 0.0159, 0.8073], ["H", "2i", 0.4586, 0.4839, 0.8697], ["H", "2i", 0.4263, 0.9308, 0.385], ["O", "2i", 0.0812, 0.276, 0.3285], ["O", "2i", 0.1764, 0.298, 0.1456], ["O", "2i", 0.486, 0.5605, 0.6664], ["N", "2i", 0.1829, 0.6112, 0.7884]], "relaxed_in": "r²SCAN+rVV10", "starting_structure": "a measured one from the Crystallography Open Database"}, "values": {"electron_mass_mₑ": 24, "electron_masses_by_direction_mₑ": {"at 9° from [110]": 15, "at 6° from [1−10]": 24, "at 6° from the normal to the ab plane": "over 50"}, "electron_density_of_states_mass_mₑ": 9.8, "effective_density_of_conduction_states_at_300_K_per_cm3": 7.7e+20, "conduction_bottom_at": "zone-boundary point k = (0, 0, 0.5)", "distance_to_the_next_conduction_band_eV": 0.21, "hole_mass_mₑ": 11, "hole_masses_by_direction_mₑ": {"along b": 3.8, "at 19° from [101]": "over 50", "at 18° from [10−1]": "over 50"}, "hole_density_of_states_mass_mₑ": 12, "effective_density_of_valence_states_at_300_K_per_cm3": 1.1e+21, "valence_top_at": "Γ", "distance_to_the_next_valence_band_eV": 0.34}, "ground_state": {"method": "r²SCAN+rVV10", "program": "dft", "energy_above_hull_meV_per_atom": 307, "magnetic_order": "none"}, "notes_on_the_results": {"notes": ["Electrons, whose edge lies at the zone-boundary point k = (0, 0, 0.5): 15.2 mₑ at 9° from [110], 23.5 at 6° from [1−10] and 69 at 6° from the normal to the ab plane, with a harmonic mean of 24.4. Their density-of-states mass, with all bands and valleys, is 9.84 mₑ. At the edge's own wavevector, the next band lies 0.26 eV higher. Among the states within 0.1 eV of the edge, that vertical distance falls to about 0.21 eV.", "The valence band comes within 0.02 eV of its top at the zone-boundary point k = (0, 0, 0.5) too.", "Holes, whose edge lies at Γ: 3.84 mₑ along b, 450 at 19° from [101] and 1200 at 18° from [10−1], with a harmonic mean of 11.4. Their band comes within 0.02 eV of that edge at the zone-boundary point k = (0, 0, 0.5), where the gap counts as direct. Their density-of-states mass, with all bands and valleys, is 12.1 mₑ. At the edge's own wavevector, the next band lies 0.45 eV lower. Among the states within 0.1 eV of the edge, that vertical distance falls to about 0.34 eV.", "The remaining notes are on the crystal's structure and ground state.", "Its volume ends 9% smaller than in the measured structure from which it began. The calculation leaves out thermal and zero-point expansion."], "on_the_method": {"known_error": "We have no test on crystals of molecules or on bands as narrow as its electrons' and holes', whose masses depend strongly on the functional, and whose real carriers often hop as small polarons."}}, "run_times": {"this_property": ["r²SCAN+rVV10 single point with band energies, 5 runs (52 atoms, 24 k-points): from 5 s (bands at 1 k-point) to 39 s (bands at 320 k-points) on 16 vCPUs, summing to 2.1 min.", "BoltzTraP2, band interpolation and Boltzmann transport (52 atoms, 4 bands, 321 irreducible k-points): 4 s on 4 vCPUs (AMD EPYC).", "Together these used 34 vCPU-minutes."]}}